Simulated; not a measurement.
{"reaction": "[Ru(H₂O)₆]³⁺ + CH₃O₃S⁻ ⇌ [Ru(CH₃O₃S)(H₂O)₅]²⁺ + H₂O", "what": "Binding of CH₃O₃S⁻, to give Ru(III) with 1 × methanesulfonate, at a net charge of +2", "ligand": {"name": "methanesulfonate", "as_a_neutral_molecule": "CH₄O₃S", "SMILES_without_its_movable_protons,_and_with_its_donors_numbered": "[O-:1]S(C)(=[O:2])=[O:3]"}, "about": "An equilibrium in water at 25 °C and infinite dilution, of the sort that decides what wet etches, cleans and polishes dissolve and keep in solution. A complex here has one central atom, and is given in its lowest form found, with whatever number of bound waters that has. Ions and ligands are crossed to fill series, so many of these species would really precipitate, polymerise or react further, or form too slowly to be seen, and none of that is considered.", "series": ["Binding of CH₃O₃S⁻, to give M(III) with 1 × methanesulfonate, at a net charge of +2", "Binding of L, with a charge of −1, to give Ru(III) with 1 × L, at a net charge of +2", "Binding of CH₃O₃S⁻, to give Ru(III) with n × methanesulfonate, at a net charge of +3 − n"], "method": {"solvent": "There are two models of the water, both inside a continuum. The fuller one gives each solute 12 explicit outer waters, beyond any that are bound to its centre. The other has no outer waters. The continuum has no hydrogen bonds, and hydrates small or highly charged ions too weakly, so without outer waters a reaction that neutralises charge is often too favourable by many powers of ten.", "structures": "The learned potential OrbMol-v2, with a cheap continuum and corrections from DFT, searched the number of bound waters, the donors, the protons' places, the shape and the conformation. The lowest forms were then relaxed in B3LYP-D4 by PySCF, in C-PCM water with SMD's radii, with def2-SVP on H to F, def2-TZVP on heavier atoms (less the main groups' f functions), and diffuse functions on N, chalcogens and halogens. They were ranked by their free energy in ωB97M-V, the main method, less 8 kJ/mol for each bound water, which is our estimate of its gain from outer waters. The lowest was given outer waters, as were any close second and any likely form with one or two more bound waters, which may last only among outer ones. The lowest of those was then taken, by that method and the potential's vibrations, or by DFT's own where those were in doubt. It's used in every method. The model with no outer waters uses the form from which that cluster was begun, which needn't be its own lowest. Except under its clusters, a species is described below as it is with no outer waters.", "outer_waters": "The learned potential searched about 250 arrangements of the outer waters on that form, and B3LYP-D4 relaxed the whole of the likeliest cluster in which the solute keeps its protons and ligands. Its vibrations are from one-sided differences of DFT's forces, less the potential's estimate of their anharmonic error. A solute X has the chemical potential of X(H₂O)₁₂, less that of (H₂O)₁₂ at a twelfth of the liquid's concentration. One minimum so stands for the liquid's many arrangements. Bound waters may come off as it relaxes, which leaves more than 12 outer ones, and those further ones are subtracted at water's own chemical potential. The solute's conformation isn't searched again among the waters, so it may keep an inner hydrogen bond that they would really open. A free ligand, or an ion with only water's ligands, usually has the mean of two or three independent searches. Any CCSD(T) value with outer waters is ωB97M-V's, plus what CCSD(T) changes in the reaction without them, in which each proton is for this counted as H₃O⁺ less H₂O. There is none if a species has another form among the waters.", "free_energies": "All methods share the terms for nuclear motion: a rigid rotor with B3LYP-D4's unscaled harmonic vibrations, from differences of its forces, with Grimme's free-rotor entropy for modes under about 100 cm⁻¹. Small imaginary wavenumbers, which waters' nearly free turns often give, count as real. The terms include the spin's multiplicity and the symmetry number, which for a complex and its clusters is that of its donors on the nearest ideal polyhedron, halved if it's chiral and its ligand isn't. A linear complex has the whole molecule's, if that is larger. Other forms, conformers and orbital degeneracy aren't counted. Solutes are at 1 mol/L, and water is the pure liquid.", "energies": "Final energies are single points by PySCF, in the def2-TZVPD basis with density fitting, in SMD's continuum of water at 25 °C, with SMD18's radii for Br and I and at least 2 Å for each metal. Elements past Kr have def2's scalar-relativistic core potentials, and there is no other relativity, no spin–orbit coupling and no counterpoise correction. The second continuum is C-PCM, with 1.2 times the van der Waals radii (1.32 Å for H, and at least 2.4 Å for metals) and no surface tensions. The values in a vacuum are on the same structures. There most ions with two or more negative charges don't bind their last electrons, which only the basis holds in. Open shells are unrestricted. Several fillings of the centre's open shell were tried where its levels lie close.", "water": "With outer waters, a water molecule's chemical potential is the step from (H₂O)₁₂ to (H₂O)₁₃, by the means of about 16 searches of each. Without them, it's that of one molecule in the continuum, at 55.34 mol/L.", "properties": "Charges, spins and Wiberg's bond orders are of ωB97M-V's orbitals in SMD, in intrinsic atomic orbitals that are built on the free atoms' Hartree–Fock orbitals. The frontier levels are that calculation's too, where the lowest empty one is often a diffuse state, and the dipole is about the centre of mass.", "tests": "Of 464 species that were searched again with twice the starts, 13 came out over 14 kJ/mol lower with outer waters, which is 2.5 powers of ten in a constant, and 13 as much higher. The largest fall was 25 kJ/mol. Of 925 searches of outer waters on ions that had several, 1 ended over 25 kJ/mol above their middle one, or the lower of two. Such a stray is left out, but wouldn't be noticed in a complex with a ligand, which nearly always has only one. In 189 reactions with no outer waters, ωB97M-V/def2-QZVPPD was 2.9 kJ/mol from the main method on average (4.2% of their free energies' mean size). In 189 reactions with no outer waters, ωB97M-V by Psi4 was 0.9 kJ/mol from the main method on average (1.3% of their free energies' mean size).", "runs": "The runs below include those on rival forms, whose warnings needn't apply to the forms that are used."}, "results": [{"model": "with 12 outer waters", "equation": "[Ru(H₂O)₆]³⁺ + CH₃O₃S⁻ ⇌ [Ru(CH₃O₃S)(H₂O)₅]²⁺ + H₂O", "known_error": "Against 553 binding constants that were measured, or follow from measured constants, ωB97M-V's values with 12 outer waters were 2.5 powers of ten off on average (50% of their mean size), with a mean error of +1.8. The other methods' average misses were: PBE0-D3(BJ) 3.3, r²SCAN-D4 2.9, CCSD(T) 2.5 (on 131). Between like-charged cases that differ only in the ion or the ligand, the 2741 changes were off by 67% of their measured mean size, and 92% of the 1754 of a power of ten or more had the right sign. Within one oxidation state, the 2708 changes were off by 67% of their measured mean size, and 92% of the 1736 of a power of ten or more had the right sign. The check of ωB97M-V, whose marks were 2 powers of ten, 50% and 85%, was missed. For the 270 with a ligand that we class, like this one, as binding by one donor, the mean error was +0.3, with a standard deviation of 1.9. For the 51 with this case's charges, the mean error was +0.3, with a standard deviation of 2.1. Too few have this ion or this ligand to give an error for those.", "scatter": "Independent searches of one solute's outer waters scatter by about 6 kJ/mol, which here is a standard deviation of about 1.3 in the value.", "log₁₀ K of binding": {"ωB97M-V": 0.6, "PBE0-D3(BJ)": 0.6, "r²SCAN-D4": 0.6}, "agreement": "The 3 methods agree in sign, and span 0.0. They share the structures and the model of the water, whose errors aren't in that spread."}, {"model": "with no outer waters", "equation": "[Ru(H₂O)₆]³⁺ + CH₃O₃S⁻ ⇌ [Ru(CH₃O₃S)(H₂O)₅]²⁺ + H₂O", "known_error": "Against 553 binding constants that were measured, or follow from measured constants, ωB97M-V's values with no outer waters were 9.3 powers of ten off on average (185% of their mean size), with a mean error of +9.3. The other methods' average misses were: PBE0-D3(BJ) 10.0, r²SCAN-D4 10.1, LC-ωPBE-D3(BJ) 10.4, CCSD(T) 9.1 (on 188). Between like-charged cases that differ only in the ion or the ligand, the 2741 changes were off by 121% of their measured mean size, and 93% of the 1754 of a power of ten or more had the right sign. Within one oxidation state, the 2708 changes were off by 120% of their measured mean size, and 93% of the 1736 of a power of ten or more had the right sign. The check of ωB97M-V, whose marks were 2 powers of ten, 50% and 85%, was missed. For the 270 with a ligand that we class, like this one, as binding by one donor, the mean error was +6.9, with a standard deviation of 5.1. For the 51 with this case's charges, the mean error was +10.5, with a standard deviation of 5.4. Too few have this ion or this ligand to give an error for those.", "log₁₀ K of binding": {"ωB97M-V": 6.3, "PBE0-D3(BJ)": 7.1, "r²SCAN-D4": 7.6, "LC-ωPBE-D3(BJ)": 6.3}, "agreement": "The 4 methods agree in sign, and span 1.3, or 21% of ωB97M-V's value. They share the structures and the model of the water, whose errors aren't in that spread.", "in_another_continuum": {"ωB97M-V in C-PCM": 14.0}}], "free_energy's_parts_kJ_per_mol": {"ωB97M-V energy in a vacuum": -1224.2, "ωB97M-V SMD solvation": 1180.2, "B3LYP-D4 nuclear motion, with spin and symmetry": 8.2, "total with no outer waters": -35.8, "ωB97M-V change to the model with outer waters": 32.5, "total with 12 outer waters": -3.3}, "species": [{"species": "[Ru(H₂O)₆]³⁺", "spin": "doublet", "spins_tried": ["doublet"], "ωB97M-V_⟨S²⟩": 0.752, "coordination_number": 6, "shape": "octahedral", "bonds_to_the_centre": [{"donor": "H₂O", "B3LYP-D4_lengths_Å": [2.025, 2.026, 2.033, 2.034, 2.084, 2.084], "ωB97M-V_bond_orders": [0.41, 0.41, 0.41, 0.41, 0.35, 0.35]}], "ωB97M-V_charges_e": {"Ru": 1.47, "H₂O, on average": 0.26}, "ωB97M-V_spin_on_the_centre": 0.92, "most_positive_proton": {"on": "O", "ωB97M-V_charge_e": 0.459, "B3LYP-D4_bond_length_Å": 0.975}, "ωB97M-V_levels_eV": {"highest filled": -10.667, "lowest empty": -1.834}, "ωB97M-V_dipole_D": 0.03, "ωB97M-V_SMD_solvation_energy_kJ_per_mol": -1990.6, "B3LYP-D4_zero_point_energy_kJ_per_mol": 409.2, "symmetry_number": 24, "searched": {"relaxations by the learned potential": 396, "constitutions ranked by DFT": 6, "forms that DFT began to relax": 10}, "its_clusters_with_outer_waters": [{"hydrogen_bonds_given_to_the_outer_waters": 12, "hydrogen_bonds_taken_from_them": 2, "ωB97M-V_charge_on_them_e": 0.99, "B3LYP-D4_bonds_to_the_centre_Å": {"H₂O": [2.018, 2.02, 2.039, 2.05, 2.105, 2.11]}, "ωB97M-V_chemical_potential_less_that_with_no_outer_waters_kJ_per_mol": -108.7}, {"hydrogen_bonds_given_to_the_outer_waters": 12, "hydrogen_bonds_taken_from_them": 2, "ωB97M-V_charge_on_them_e": 0.98, "B3LYP-D4_bonds_to_the_centre_Å": {"H₂O": [2.026, 2.027, 2.041, 2.057, 2.096, 2.103]}, "ωB97M-V_chemical_potential_less_that_with_no_outer_waters_kJ_per_mol": -104.3}, {"hydrogen_bonds_given_to_the_outer_waters": 12, "hydrogen_bonds_taken_from_them": 2, "ωB97M-V_charge_on_them_e": 1.02, "B3LYP-D4_bonds_to_the_centre_Å": {"H₂O": [2.021, 2.027, 2.031, 2.058, 2.094, 2.121]}, "ωB97M-V_chemical_potential_less_that_with_no_outer_waters_kJ_per_mol": -104.6}]}, {"species": "CH₃O₃S⁻", "spin": "singlet", "ωB97M-V_most_negative_donor's_charge_e": -1.08, "ωB97M-V_levels_eV": {"highest filled": -9.793, "lowest empty": 1.113}, "ωB97M-V_dipole_D": 5.96, "ωB97M-V_SMD_solvation_energy_kJ_per_mol": -288.1, "B3LYP-D4_zero_point_energy_kJ_per_mol": 131.2, "symmetry_number": 3, "searched": {"relaxations by the learned potential": 132, "constitutions ranked by DFT": 1, "forms that DFT began to relax": 1}, "its_clusters_with_outer_waters": [{"hydrogen_bonds_given_to_the_outer_waters": 0, "hydrogen_bonds_taken_from_them": 5, "ωB97M-V_charge_on_them_e": -0.29, "ωB97M-V_chemical_potential_less_that_with_no_outer_waters_kJ_per_mol": 7.9}, {"hydrogen_bonds_given_to_the_outer_waters": 0, "hydrogen_bonds_taken_from_them": 7, "ωB97M-V_charge_on_them_e": -0.35, "ωB97M-V_chemical_potential_less_that_with_no_outer_waters_kJ_per_mol": 8.9}, {"hydrogen_bonds_given_to_the_outer_waters": 0, "hydrogen_bonds_taken_from_them": 5, "ωB97M-V_charge_on_them_e": -0.28, "ωB97M-V_chemical_potential_less_that_with_no_outer_waters_kJ_per_mol": 6.8}]}, {"species": "[Ru(CH₃O₃S)(H₂O)₅]²⁺", "spin": "doublet", "spins_tried": ["doublet"], "ωB97M-V_⟨S²⟩": 0.752, "coordination_number": 6, "shape": "octahedral", "opposite_each_other": ["H₂O and H₂O", "H₂O and H₂O", "H₂O and sulfuryl O of CH₃O₃S"], "bonds_to_the_centre": [{"donor": "sulfuryl O of CH₃O₃S", "B3LYP-D4_lengths_Å": [2.005], "ωB97M-V_bond_orders": [0.49]}, {"donor": "H₂O", "B3LYP-D4_lengths_Å": [2.03, 2.034, 2.044, 2.086, 2.095], "ωB97M-V_bond_orders": [0.41, 0.4, 0.38, 0.36, 0.33]}], "ωB97M-V_charges_e": {"Ru": 1.42, "CH₃O₃S": -0.58, "H₂O, on average": 0.23}, "ωB97M-V_spin_on_the_centre": 0.91, "most_positive_proton": {"on": "O", "ωB97M-V_charge_e": 0.458, "B3LYP-D4_bond_length_Å": 0.975}, "ωB97M-V_levels_eV": {"highest filled": -10.375, "lowest empty": -1.628}, "ωB97M-V_dipole_D": 24.95, "ωB97M-V_SMD_solvation_energy_kJ_per_mol": -1067.7, "B3LYP-D4_zero_point_energy_kJ_per_mol": 476.8, "symmetry_number": 4, "searched": {"relaxations by the learned potential": 528, "constitutions ranked by DFT": 17, "forms that DFT began to relax": 10}, "B3LYP-D4_harmonic_wavenumbers_cm⁻¹": "17 54 91 113 135 148 160 165 177 184 193 202 220 228 231 246 264 281 333 355 381 403 427 437 441 454 494 514 524 529 538 598 629 762 772 792 812 824 871 901 952 977 982 1105 1248 1341 1396 1402 1591 1592 1595 1609 1613 3059 3178 3187 3368 3690 3693 3699 3707 3747 3772 3773 3776 3778", "B3LYP-D4_atoms_Å": "Ru 0.000 0.000 0.000; O 1.023 -0.575 1.625; S 1.536 0.253 2.812; C 3.126 0.822 2.304; O 1.682 -0.625 3.949; O 0.677 1.419 3.017; H 3.000 1.450 1.412; H 3.545 1.407 3.134; H 3.751 -0.052 2.084; O 0.187 -1.987 -0.638; O 1.737 0.516 -0.914; O -0.318 1.966 0.620; O -1.728 -0.523 0.938; O -1.059 0.449 -1.689; H 0.340 -2.088 -1.595; H 0.911 -2.472 -0.202; H 1.877 1.456 -1.128; H 2.019 -0.012 -1.683; H 0.167 2.629 0.098; H -0.004 2.057 1.555; H -2.205 -1.298 0.590; H -2.381 0.181 1.103; H -1.039 1.369 -2.008; H -0.960 -0.136 -2.462", "its_clusters_with_outer_waters": [{"hydrogen_bonds_given_to_the_outer_waters": 9, "hydrogen_bonds_taken_from_them": 3, "ωB97M-V_charge_on_them_e": 0.73, "B3LYP-D4_bonds_to_the_centre_Å": {"sulfuryl O of CH₃O₃S": [2.036], "H₂O": [2.013, 2.033, 2.048, 2.096, 2.11]}, "ωB97M-V_chemical_potential_less_that_with_no_outer_waters_kJ_per_mol": -74.6}], "the_first_cluster's_B3LYP-D4_atoms_Å": "Ru 0.000 0.000 0.000; O 1.090 -0.611 1.608; S 1.679 0.229 2.727; C 3.104 1.014 2.041; O 2.116 -0.677 3.778; O 0.747 1.271 3.146; H 2.778 1.683 1.235; H 3.586 1.582 2.847; H 3.773 0.235 1.655; O 0.087 -1.996 -0.635; O 1.733 0.442 -0.968; O -0.207 1.994 0.658; O -1.684 -0.430 1.017; O -1.036 0.490 -1.697; H -0.015 -2.039 -1.621; H 0.950 -2.474 -0.393; H 1.880 1.416 -1.083; H 1.951 -0.029 -1.828; H 0.440 2.588 0.196; H 0.000 2.042 1.616; H -2.139 -1.286 0.777; H -2.356 0.300 1.212; H -0.793 1.381 -2.104; H -0.890 -0.206 -2.407; O -2.801 4.010 -2.052; H -3.252 3.164 -1.820; H -3.331 4.397 -2.766; O 3.130 -3.087 2.574; H 4.094 -3.069 2.676; H 2.812 -2.295 3.053; O -3.677 1.501 -1.311; H -2.865 0.983 -1.498; H -4.400 1.037 -1.759; O -0.491 2.844 -2.753; H -0.386 2.821 -3.717; H -1.324 3.364 -2.576; O -2.413 -2.858 0.273; H -3.041 -2.930 -0.462; H -1.525 -2.851 -0.147; O 1.550 3.099 -1.031; H 0.901 3.221 -1.768; H 2.138 3.868 -1.022; O -0.294 -1.504 -3.230; H -0.714 -2.025 -3.959; H 0.643 -1.328 -3.469; O -3.478 1.413 1.411; H -3.084 2.244 1.722; H -3.674 1.558 0.453; O 2.359 -0.834 -3.187; H 2.812 -0.289 -3.848; H 3.019 -1.508 -2.887; O -1.446 -2.966 -5.222; H -2.137 -2.492 -5.713; H -1.887 -3.764 -4.889; O 2.251 -3.297 -0.044; H 2.971 -3.059 -0.667; H 2.604 -3.160 0.867; O 4.078 -2.641 -2.075; H 4.919 -2.235 -1.808; H 4.331 -3.421 -2.595"}], "run_times": ["a search by a learned potential (OrbMol-v2, with a cheap continuum), with single points by B3LYP-D4 in C-PCM water in PySCF, 6 runs (3 to 24 atoms): 18 to 423 s each on 8 vCPUs (AMD EPYC, Intel Xeon).", "relaxation of the likeliest forms by B3LYP-D4 in C-PCM water, in PySCF, 2 runs (19 atoms): 747 to 863 s each on 8 vCPUs (AMD EPYC).", "a search by a learned potential (OrbMol-v2, with a cheap continuum), with single points and forces by B3LYP-D4 in C-PCM water in PySCF, 2 runs (19 to 27 atoms): 160 to 690 s each on 8 vCPUs (AMD EPYC, Intel Xeon).", "relaxation of the likeliest forms by B3LYP-D4 in C-PCM water, in PySCF, 2 runs (3 to 8 atoms): 17 to 27 s each on 4 vCPUs (AMD EPYC, Intel Xeon).", "vibrations by B3LYP-D4 in C-PCM water, in PySCF, 2 runs (3 to 8 atoms): 5 to 76 s each on 4 vCPUs (AMD EPYC, Intel Xeon).", "def2-TZVPD single points in PySCF, in four functionals in SMD water, and in ωB97M-V also in C-PCM and a vacuum, 9 runs (3 to 24 atoms): 11 to 1,666 s each on 4 vCPUs (AMD EPYC, Intel Xeon).", "vibrations by B3LYP-D4 in C-PCM water, in PySCF, 2 runs (19 to 24 atoms): 388 to 1,092 s each on 16 vCPUs (AMD EPYC).", "a search of outer waters by a learned potential (OrbMol-v2, with a cheap continuum), 7 runs (44 to 60 atoms): 747 to 1,204 s each on 32 vCPUs (AMD EPYC, Intel Xeon).", "relaxation with outer waters by B3LYP-D4 in C-PCM water, in PySCF, 6 runs (44 to 55 atoms): 494 to 1,447 s each on 16 vCPUs (AMD EPYC, Intel Xeon).", "vibrations with outer waters by B3LYP-D4 in C-PCM water, in PySCF, 17 runs (44 to 60 atoms): 1,268 to 2,170 s each on 32 vCPUs (AMD EPYC, Intel Xeon).", "def2-TZVPD single points in PySCF, in three functionals in SMD water, 6 runs (44 to 55 atoms): 560 to 2,246 s each on 16 vCPUs (AMD EPYC).", "relaxation of the likeliest forms by B3LYP-D4 in C-PCM water, in PySCF, 2 runs (24 atoms): 918 to 1,090 s each on 16 vCPUs (AMD EPYC).", "relaxation with outer waters by B3LYP-D4 in C-PCM water, in PySCF (60 atoms): 1,277 s on 32 vCPUs (AMD EPYC).", "def2-TZVPD single points in PySCF, in three functionals in SMD water (60 atoms): 1,300 s on 32 vCPUs (AMD EPYC)."]}